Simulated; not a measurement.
{"formula": "HfZr5Ru6", "space_group": "Immm", "property": "Mössbauer parameters", "of": {"nucleus": "99Ru"}, "method": {"name": "r²SCAN", "program": "dft", "known_error": "In our tests its isomer shifts missed 11 measured ones by 0.06 mm/s on average, of a range of 1.9."}, "notes": ["The parameters are for atoms at rest. Velocities are for the γ ray of 89.4 keV. The coupling is eQVzz, for the excited level's tabulated quadrupole moment Q of +231 mb (Stone, IAEA, INDC(NDS)-0833, 2021). A site's number counts its element's sites in the structure's order.", "The isomer shift is against Ru metal, from the density at the nucleus by a straight line that is fitted to the measured shifts of 11 sites. Four of those are complex ions, which we calculated in salts of our own choice. We haven't compared this nucleus's calculated couplings with measured ones.", "Spin–orbit coupling is left out, which can move the gradients at and beside Hf. In our tests it moved some heavy elements' by next to nothing, and Bi's in Bi₂Se₃ by over half."], "values": {"sites": {"Ru1": {"isomer_shift_mm_per_s": -0.06, "quadrupole_coupling_mm_per_s": -0.05, "Vzz_1e21_V_per_m2": -0.69, "asymmetry": 0.1, "Vzz_axis": "along a"}, "Ru2": {"isomer_shift_mm_per_s": -0.05, "quadrupole_coupling_mm_per_s": -0.05, "Vzz_1e21_V_per_m2": -0.58, "asymmetry": 0.24, "Vzz_axis": "along its bonds to Hf and Zr"}}, "mean_isomer_shift_mm_per_s": -0.06}, "structure": {"cell": {"a": 4.602, "b": 6.513, "c": 13.81}, "sites": [["Hf", "2a", 0, 0, 0], ["Zr", "2d", 0.5, 0, 0.5], ["Zr", "4i", 0, 0, 0.3331], ["Zr", "4j", 0.5, 0, 0.1658], ["Ru", "4h", 0, 0.2511, 0.5], ["Ru", "8l", 0, 0.2494, 0.1662]], "relaxed_in": "r²SCAN", "starting_structure": "a guess, made by putting other elements into another crystal's structure, and relaxing or resizing it with learned potentials"}, "ground_state": {"method": "r²SCAN", "program": "dft", "energy_above_hull_meV_per_atom": 1, "magnetic_order": "none"}, "notes_on_the_results": {"notes": ["By Löwdin's projections, Ru1's d orbitals hold 7.43 electrons, and dxy + dx²−y² − (dxz + dyz)/2 − dz² is 0.00, with z along the axis of Vzz; Ru2's d orbitals hold 7.43 electrons, and dxy + dx²−y² − (dxz + dyz)/2 − dz² is 0.00, with z along the axis of Vzz. These counts move charge from anions to cations, so they compare only between sites with like neighbours, and to about 0.03 electron. A positive imbalance makes Vzz more positive, but uneven p orbitals, which aren't counted, often outweigh it."]}, "run_times": {"this_property": ["r²SCAN single point with electric field gradients, 2 runs (12 atoms): 10 s (480 k-points) and 13 s (960 k-points) on 16 vCPUs (AMD EPYC).", "r²SCAN single point (12 atoms, 480 k-points): 13 s on 16 vCPUs (AMD EPYC).", "Together these used 9.6 vCPU-minutes."]}}